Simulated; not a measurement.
{"formula": "CuAsTeO6", "space_group": "P-31c", "property": "optical response and colour of a metal", "method": {"name": "r²SCAN+U (U = 3 eV on Cu)", "program": "dft", "known_error": "In our tests on 21 metals, its reflectance near 633 nm missed the measured one by 4 percentage points in the median, but by 19 to 28 in copper, TiN and AuAl₂, and in an earlier test by 38 in VN."}, "notes": ["The spectrum is that of independent particles, without local fields or spin–orbit coupling. The free electrons' damping isn't calculated, but taken as 0.1 eV. The transitions between bands are smeared by 0.1 eV, and their lifetimes, which would smooth peaks and dips, are left out.", "A reflectance is a flat surface's at normal incidence, and the colour is that of its mirror reflection in daylight. They and ε are means over polarisations. The film is free-standing and has that mean ε, and the sunlight is AM1.5G. The sphere is far smaller than the wavelength, and a value for a range is a mean over photon energy. The dip is the lowest clear local minimum from 390 to 750 nm, and its place is only rough.", "Correlation, which makes the electrons of a narrow d band heavier, is left out, so the real plasma energies are probably lower."], "caution": "Some of these results are doubtful; see the notes after them.", "values": {"unscreened_plasma_energy_of_free_electrons_eV": null, "polarisation_of_plasmon_and_onset": "none, as they are those of the mean ε", "lowest_plasmon_eV": null, "interband_onset_eV": 0.79, "reflectance_percent": {"450 nm": 13, "550 nm": 13, "633 nm": 16, "650 nm": 16}, "permittivity_at_633_nm": {"ε1": 4.9, "ε2": 1.9}, "dip_in_reflectance": {"wavelength_nm": 490, "reflectance_percent": 10}, "interband_ε2": {"0.5 eV": 0.45, "0.75 eV": 0.95, "1 eV": 1.3, "1.25 eV": 1.8, "1.5 eV": 1.6, "2 eV": 2.1, "3 eV": 2.0, "5 eV": 1.7}, "colour_CIELAB": {"L*": 44, "a*": 9, "b*": 2, "C*": 10}, "sunlight_absorbed_by_an_opaque_piece_percent": 85, "daylight_through_a_10_nm_film_percent": 81, "width_of_hyperbolic_range_eV": 0.0, "absorption_of_a_small_sphere_in_water_um2_per_um3": {"400 to 700 nm": 5.9, "700 to 1350 nm": 3.1}, "mean_interband_ε2_from_800_to_2500_nm": 1.3}, "structure": {"cell": {"a": 4.997, "c": 9.517}, "sites": [["Cu", "2b", 0, 0, 0], ["As", "2c", "1/3", "2/3", 0.25], ["Te", "2d", "2/3", "1/3", 0.25], ["O", "12i", 0.0139, 0.376, 0.1401]], "relaxed_in": "r²SCAN+U (U = 3 eV on Cu)", "starting_structure": "a calculated one from the Alexandria database"}, "ground_state": {"method": "r²SCAN+U", "program": "dft", "energy_above_hull_meV_per_atom": 91, "magnetic_order": "none"}, "notes_on_the_results": {"notes": ["In this method it is a semimetal, whose few free carriers depend on how the Fermi level is smeared. Their plasma energy comes out about 0.3 eV, which is too rough to count as a value, and the plasmon gets none either.", "Up to 8 eV, the mean ε₂ of the transitions between bands has local peaks of 2.5 at 2.1 eV, 2.0 at 3.1 eV, 2.0 at 3.9 eV and 2.4 at 5.9 eV. It first reaches 1 at 0.79 eV.", "At 633 nm, depending on the polarisation, it reflects 15% across c and 19% along c, a contrast of 4 points.", "Between 0.5 and 5 eV, a small sphere of it in water absorbs with its most prominent peak at 3.12 eV, where its cross-section for each volume is 12 μm² per μm³ and ε is 2.9 + 2.6i for the polarisation that absorbs most. The sphere's plasmon needs ε₁ near −3.5 and a small ε₂.", "The remaining notes are on the crystal's structure and ground state.", "The crystal comes out as a metal with its U, which suits insulators: a U favours moments, and an order of charges or orbitals that would open a gap can be missed."]}, "run_times": {"this_property": ["r²SCAN+U single point with independent-particle optics (18 atoms, 600 k-points, 67 empty bands, k·p interpolation between the k-points): 33 min on 16 vCPUs (AMD EPYC)."]}}